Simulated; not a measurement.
{"formula": "BaGaAlO4", "space_group": "C2", "property": "infrared spectrum", "method": {"name": "r²SCAN, from the harmonic vibrations at Γ and the Born charges", "program": "dft", "known_error": "In our tests of r²SCAN on 200 measured infrared and Raman lines of 41 crystals, half of the frequencies were within 1.6% and nine in ten within 7%, soft ones worst, but no intensity was compared with a measurement."}, "notes": ["By symmetry, the optical modes are 19A + 20B, seen in both Raman and infrared spectra.", "Only a few kinds of bond are examined in naming a mode's motion, so it may also stretch others.", "The lines are at their harmonic, transverse frequencies. Stability away from Γ wasn't calculated. Intensities are areas, averaged over directions and for a mole of the formula as it's written. A relative one has the largest as 100. Brackets give the direction of the field that is absorbed. Only the main shares of the kinetic energy are given.", "The remaining notes are on the crystal's structure and ground state.", "The gap in r²SCAN is typically 20 to 30% too narrow, by our tests."], "caution": "Some of these results are doubtful; see the notes after them.", "structure": {"cell": {"a": 9.174, "b": 5.258, "c": 8.92, "beta": 91.87}, "sites": [["Ba", "4c", 0.008, 0, 0.2401], ["Ga", "4c", 0.1655, 0.4706, 0.5552], ["Al", "4c", 0.1669, 0.5218, 0.9451], ["O", "2a", 0, 0.6474, 0], ["O", "2b", 0, 0.2889, 0.5], ["O", "4c", 0.1657, 0.5812, 0.7508], ["O", "4c", 0.1794, 0.7488, 0.4356], ["O", "4c", 0.1829, 0.1938, 0.9804]], "relaxed_in": "r²SCAN", "starting_structure": "a calculated one from the Materials Project"}, "values": {"infrared_active_lines": 39, "strongest_line_cm-1": 736, "its_intensity_km_per_mol": 478, "total_intensity_km_per_mol": 4129, "highest_polar_longitudinal_frequency_cm-1": 893, "lines": [{"frequency_cm-1": 65, "symmetry": "A (∥ b)", "relative_intensity": 2, "raman_active": true, "kinetic_energy": "Ba 49%, O 36%"}, {"frequency_cm-1": 70, "symmetry": "B (⊥ b)", "relative_intensity": 17, "raman_active": true, "kinetic_energy": "Ba 56%, O 23%, Ga 19%"}, {"frequency_cm-1": 82, "symmetry": "B (⊥ b)", "relative_intensity": 3, "raman_active": true, "kinetic_energy": "O 67%, Al 16%"}, {"frequency_cm-1": 82, "symmetry": "A (∥ b)", "relative_intensity": 2, "raman_active": true, "kinetic_energy": "Ba 64%, O 24%"}, {"frequency_cm-1": 88, "symmetry": "B (⊥ b)", "relative_intensity": 6, "raman_active": true, "kinetic_energy": "Ba 86%"}, {"frequency_cm-1": 119, "symmetry": "A (∥ b)", "relative_intensity": 3, "raman_active": true, "kinetic_energy": "O 71%, Ba 18%"}, {"frequency_cm-1": 130, "symmetry": "B (⊥ b)", "relative_intensity": 20, "raman_active": true, "kinetic_energy": "O 51%, Ba 29%"}, {"frequency_cm-1": 132, "symmetry": "A (∥ b)", "relative_intensity": 0, "raman_active": true, "kinetic_energy": "Ba 78%"}, {"frequency_cm-1": 141, "symmetry": "A (∥ b)", "relative_intensity": 15, "raman_active": true, "kinetic_energy": "O 39%, Ba 38%, Al 19%"}, {"frequency_cm-1": 143, "symmetry": "B (⊥ b)", "relative_intensity": 6, "raman_active": true, "kinetic_energy": "O 48%, Ba 26%, Ga 23%"}, {"frequency_cm-1": 185, "symmetry": "A (∥ b)", "relative_intensity": 4, "raman_active": true, "kinetic_energy": "O 62%, Ga 27%"}, {"frequency_cm-1": 214, "symmetry": "A (∥ b)", "relative_intensity": 0, "raman_active": true, "kinetic_energy": "Ga 67%, O 21%"}, {"frequency_cm-1": 216, "symmetry": "B (⊥ b)", "relative_intensity": 9, "raman_active": true, "kinetic_energy": "O 56%, Ga 27%"}, {"frequency_cm-1": 224, "symmetry": "B (⊥ b)", "relative_intensity": 2, "raman_active": true, "kinetic_energy": "O 86%"}, {"frequency_cm-1": 245, "symmetry": "A (∥ b)", "relative_intensity": 2, "raman_active": true, "kinetic_energy": "O 68%, Ga 29%"}, {"frequency_cm-1": 259, "symmetry": "B (⊥ b)", "relative_intensity": 16, "raman_active": true, "kinetic_energy": "Ga 60%, O 37%"}, {"frequency_cm-1": 277, "symmetry": "A (∥ b)", "relative_intensity": 6, "raman_active": true, "kinetic_energy": "Ga 54%, O 44%"}, {"frequency_cm-1": 290, "symmetry": "B (⊥ b)", "relative_intensity": 39, "raman_active": true, "kinetic_energy": "O 73%, Ga 21%"}, {"frequency_cm-1": 330, "symmetry": "B (⊥ b)", "relative_intensity": 16, "raman_active": true, "kinetic_energy": "O 74%, Ga 15%"}, {"frequency_cm-1": 332, "symmetry": "A (∥ b)", "relative_intensity": 16, "raman_active": true, "kinetic_energy": "O 83%"}, {"frequency_cm-1": 348, "symmetry": "B (⊥ b)", "relative_intensity": 19, "raman_active": true, "kinetic_energy": "O 88%"}, {"frequency_cm-1": 388, "symmetry": "A (∥ b)", "relative_intensity": 11, "raman_active": true, "kinetic_energy": "O 88%"}, {"frequency_cm-1": 412, "symmetry": "A (∥ b)", "relative_intensity": 20, "raman_active": true, "kinetic_energy": "O 54%, Al 45%"}, {"frequency_cm-1": 421, "symmetry": "B (⊥ b)", "relative_intensity": 17, "raman_active": true, "kinetic_energy": "O 60%, Al 39%"}, {"frequency_cm-1": 450, "symmetry": "A (∥ b)", "relative_intensity": 3, "raman_active": true, "kinetic_energy": "O 90%"}, {"frequency_cm-1": 479, "symmetry": "B (⊥ b)", "relative_intensity": 81, "raman_active": true, "kinetic_energy": "O 56%, Al 25%, Ga 19%"}, {"frequency_cm-1": 496, "symmetry": "A (∥ b)", "relative_intensity": 4, "raman_active": true, "kinetic_energy": "Al 49%, O 43%"}, {"frequency_cm-1": 507, "symmetry": "A (∥ b)", "relative_intensity": 37, "raman_active": true, "kinetic_energy": "O 74%, Ga 21%", "motion": "stretches Ga–O"}, {"frequency_cm-1": 533, "symmetry": "B (⊥ b)", "relative_intensity": 19, "raman_active": true, "kinetic_energy": "O 63%, Ga 19%, Al 18%"}, {"frequency_cm-1": 628, "symmetry": "A (∥ b)", "relative_intensity": 36, "raman_active": true, "kinetic_energy": "Al 77%, O 22%", "motion": "stretches Al–O"}, {"frequency_cm-1": 631, "symmetry": "B (⊥ b)", "relative_intensity": 26, "raman_active": true, "kinetic_energy": "Al 71%, O 29%", "motion": "stretches Al–O"}, {"frequency_cm-1": 669, "symmetry": "B (⊥ b)", "relative_intensity": 39, "raman_active": true, "kinetic_energy": "O 90%", "motion": "stretches Ga–O"}, {"frequency_cm-1": 727, "symmetry": "A (∥ b)", "relative_intensity": 53, "raman_active": true, "kinetic_energy": "O 89%", "motion": "stretches Ga–O"}, {"frequency_cm-1": 736, "symmetry": "B (⊥ b)", "relative_intensity": 100, "raman_active": true, "kinetic_energy": "O 91%", "motion": "stretches Ga–O"}, {"frequency_cm-1": 817, "symmetry": "A (∥ b)", "relative_intensity": 75, "raman_active": true, "kinetic_energy": "O 73%, Al 27%", "motion": "stretches Al–O"}, {"frequency_cm-1": 821, "symmetry": "B (⊥ b)", "relative_intensity": 33, "raman_active": true, "kinetic_energy": "O 86%", "motion": "stretches Al–O"}, {"frequency_cm-1": 830, "symmetry": "B (⊥ b)", "relative_intensity": 66, "raman_active": true, "kinetic_energy": "O 83%, Al 16%", "motion": "stretches Al–O and Ga–O"}, {"frequency_cm-1": 858, "symmetry": "B (⊥ b)", "relative_intensity": 42, "raman_active": true, "kinetic_energy": "O 84%, Al 16%", "motion": "stretches Al–O"}, {"frequency_cm-1": 865, "symmetry": "A (∥ b)", "relative_intensity": 0, "raman_active": true, "kinetic_energy": "O 83%", "motion": "stretches Al–O and Ga–O"}]}, "ground_state": {"method": "r²SCAN", "program": "dft", "energy_above_hull_meV_per_atom": 14, "magnetic_order": "none"}, "notes_on_the_results": {"notes": ["The second strongest line, at 479 cm⁻¹, is 81% as strong as the strongest, so a small error could make them change places.", "The Born charges, as means over directions and each element's atoms, are 2.66 for Ba, 2.64 for Ga, 2.55 for Al and −1.96 for O. A line's dipole needn't follow from the mean Born charges, since their principal values run from −2.69 to −1.28 for O.", "The remaining notes are on the crystal's structure and ground state.", "The crystal's relaxation moved far from the starting structure."]}, "run_times": {"this_property": ["r²SCAN DFPT Γ-point phonons, permittivity and Born charges with their ground state (14 atoms, 50 k-points, further k-points of its own for the field's response): 39 s on 16 vCPUs (Intel Xeon)."]}}